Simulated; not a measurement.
{"formula": "Bi2Cu4S5", "space_group": "R-3m", "property": "Bader charges", "method": {"name": "r²SCAN, with Bader's analysis of the density", "program": "our DFT code", "known_error": "In our tests on over 100 crystals, our DFT code's and VASP's mean charges of an element differed by 0.01 e in the median, and by about 0.3 e at most, in perchlorates, where our DFT code's match a calculation with all the electrons."}, "notes": ["Sites are numbered by element in the order of the structure's list, and are given only where an element's atoms differ by 0.05 e or more.", "A Bader charge is not an oxidation state: in a salt it's usually smaller, and in an alloy it also counts how the atoms share the space.", "Our own script averages the atoms' charges, and gives any maximum of the density on a bond between two like atoms of a non-metal or metalloid to those atoms.", "Electrons between the atoms, as in an electride, count as an atom's unless the density has a maximum there.", "The values leave out spin–orbit coupling."], "structure": {"cell": {"a": 3.744, "c": 52.335}, "sites": [["Bi", "6c", 0, 0, 0.3717], ["Cu", "6c", 0, 0, 0.0946], ["Cu", "6c", 0, 0, 0.1843], ["S", "3a", 0, 0, 0], ["S", "6c", 0, 0, 0.1371], ["S", "6c", 0, 0, 0.2564]], "relaxed_in": "r²SCAN", "starting_structure": "a calculated one from the Alexandria database"}, "values": {"mean_charges_e": {"Bi": 0.97, "Cu": 0.59, "S": -0.86}, "charges_of_unlike_sites_e": {"S1": -0.92, "S2": -0.78, "S3": -0.91}, "mean_basin_volumes_Å3": {"Bi": 24.1, "Cu": 13.0, "S": 22.3}}, "ground_state": {"method": "r²SCAN", "program": "our DFT code", "energy_above_hull_meV_per_atom": 118, "magnetic_order": "none"}, "run_times": {"this_property": ["Our DFT code, r²SCAN single point with Bader charges (11 atoms, 484 k-points): 36 s on 4 vCPUs (AMD EPYC)."]}}